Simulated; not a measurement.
{"formula": "HfW2O8", "space_group": "P2_13", "property": "relaxed structure and formation energy", "method": {"name": "r²SCAN", "program": "our DFT code", "known_error": "On oxides and halides in our tests, it missed measured formation enthalpies by 0.07 eV per atom and volumes by 1% on average. Its competing phases and elements may have used any of our builds. Put on one zero, their energies agreed within 0.13 meV per atom in nine of ten, but about one magnetic run in fifty ended in another state."}, "notes": ["A learned potential took the relaxation's first steps, and DFT finished it. No distortion of lower symmetry was looked for, except any that an order of spins or orbitals brings, so the crystal may be unstable against one.", "The values with spin–orbit coupling rest on a further run, with no atom moved. All the others leave it out. In our tests on six compounds, our DFT code and VASP differed by 0.01 eV per atom on average in the coupling's effect on the formation energy.", "The hull is built from a list of measured and predicted phases of these elements, in the same method. Most of those were relaxed by a learned potential and then loosely by DFT, which in a few left the potential's cell as it was.", "In our tests the cohesive energies of 22 transition metals missed by 0.4 eV per atom on average, and a compound carries its elements' errors in proportion.", "A label such as W1 counts that element's sites, in the structure's order.", "The formation energy is relative to hcp Hf, bcc W and O₂ molecules.", "Our list of phases has no other structure of this formula, so none was compared.", "In a wide-gap oxide of Ti, V, Nb, Ta, Mo or W, the gap in r²SCAN is typically 0 to 15% below the measured edge of absorption, by our tests."], "values": {"formation_energy_eV_per_atom": -2.679, "energy_above_hull_meV_per_atom": 40, "cohesive_energy_eV_per_atom": 6.77, "band_gap_eV": 4.4, "gap_is_direct": false, "least_direct_gap_eV": 4.47, "density_g_per_cm3": 5.8, "volume_Å3_per_atom": 17.53, "magnetic_order": "none", "formation_energy_with_spin_orbit_eV_per_atom": -2.667, "band_gap_with_spin_orbit_eV": 4.33, "least_direct_gap_with_spin_orbit_eV": 4.41, "dimensions_of_bonding": 3, "is_polar": false, "nearest_neighbours_Å": {"W–O": 1.71, "Hf–O": 2.04}, "neighbours": {"Hf": "6 O (3 at 2.04 and 3 at 2.09 Å) [HfO₆ octahedron]", "W1": "5 O (1 at 1.71, 3 at 1.81 and 1 at 2.39 Å)", "W2": "4 O (1 at 1.73 and 3 at 1.79 Å) [WO₄ tetrahedron]", "O1": "1 W at 1.71 Å", "O2": "2 W at 1.73 and 2.39 Å (180° apart)", "O3 and O4": "1 W at 1.79 to 1.81 Å and 1 Hf at 2.04 to 2.09 Å (W–O–Hf 155 to 173°)"}, "shortest_distances_of_other_pairs_Å": {"Hf–W": 3.76}, "lowest_mixture_of_other_formulas": [{"formula": "WO3", "space_group": "Pbcn", "share_of_atoms": 0.727, "formation_energy_eV_per_atom": -2.313, "structure_is_from": "the Materials Project"}, {"formula": "HfO2", "space_group": "P2_1/c", "share_of_atoms": 0.273, "formation_energy_eV_per_atom": -3.802, "structure_is_from": "the Materials Project"}], "energy_above_that_mixture_meV_per_atom": 40}, "structure": {"cell": {"a": 9.171}, "sites": [["Hf", "4a", 0.2515, 0.2515, 0.2515], ["W", "4a", 0.5913, 0.5913, 0.5913], ["W", "4a", 0.8509, 0.8509, 0.8509], ["O", "4a", 0.4834, 0.4834, 0.4834], ["O", "4a", 0.7418, 0.7418, 0.7418], ["O", "12b", 0.038, 0.8069, 0.8178], ["O", "12b", 0.0446, 0.3028, 0.188]], "relaxed_in": "r²SCAN", "before_relaxation": {"source": "a calculated one from the Materials Project", "space_group": "P2_13", "cell": {"a": 9.3}, "sites": [["Hf", "4a", 0.2515, 0.2515, 0.2515], ["W", "4a", 0.5927, 0.5927, 0.5927], ["W", "4a", 0.8517, 0.8517, 0.8517], ["O", "4a", 0.484, 0.484, 0.484], ["O", "4a", 0.7413, 0.7413, 0.7413], ["O", "12b", 0.0397, 0.8058, 0.8188], ["O", "12b", 0.0474, 0.3031, 0.1886]]}}, "notes_on_the_results": {"notes": ["Through its 6 O, Hf shares corners with 6 W. Through its 5 O, W1 shares corners with 3 Hf and 1 W (W–O–W 180°). Through its 4 O, W2 shares corners with 3 Hf and 1 W (W–O–W 180°).", "The relaxed crystal is itself among the listed phases, one from the Materials Project, and the Materials Project or the COD lists a sample in its space group.", "No moments survive from a start with parallel spins.", "The band gap is indirect, from R to a point near k = (0.45, 0, 0). The least direct gap lies at a point near k = (0.45, 0, 0). Here k is in the reciprocal axes of the conventional cell."]}, "run_times": {"relaxation_and_ground_state": ["The learned potential PET-MAD, first guess at the structure, which DFT may not use (44 atoms): 17 s on 4 vCPUs (AMD EPYC).", "Our DFT code, r²SCAN single point, 2 runs (44 atoms): 19 s (54 k-points) and 23 s (3×3×3 k-mesh, spin-polarised) on 16 vCPUs (AMD EPYC).", "Our DFT code, r²SCAN single point (44 atoms, 3×3×3 k-mesh): 25 s on 4 vCPUs (AMD EPYC).", "Our DFT code, r²SCAN relaxation (44 atoms, 3×3×3 k-mesh, 6 steps): 15 s on 16 vCPUs (AMD EPYC).", "Our DFT code, r²SCAN single point with band energies, 3 runs (44 atoms, 3×3×3 k-mesh): from 36 s (bands at 23 k-points) to 48 s (bands at 34 k-points) on 16 vCPUs (AMD EPYC), summing to 2.1 min.", "Our DFT code, r²SCAN+SOC single point with band energies, 2 runs (44 atoms, 3×3×3 k-mesh, bands at 12 k-points): 60 to 70 s each on 16 vCPUs (AMD EPYC).", "Together these used 87 vCPU-minutes."]}}